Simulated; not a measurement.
{"material": "amorphous SiO₂/largely crystalline HfO₂ with an oxide layer of 75% Na and 25% Dy", "family": "dipole layers between amorphous silica and largely crystalline hafnia", "design": {"dopant": "Na", "codopant": "Dy", "share": 25}, "added_cations_1e14_per_cm2": {"Dy": 1.81, "Na": 5.44}, "method": "Learned potentials made this structure. NEP89 quenched the two films, and PET-MAD relaxed them, and then, with every mass set to 25 u, melted the middle of the stack at 5000 K, held it at 3200 K for 4.5 ps, cooled it to 1400 K in 9 ps and then to 100 K, and relaxed it. r²SCAN in our DFT code at 500 eV (PAW, Γ point, dipole correction) then relaxed it for up to 12 steps, towards 0.12 eV/Å. Atoms tagged 0 stayed where the potentials put them, and those tagged 2 moved as one body. The undoped stacks' and crystalline oxides' values were calculated beforehand in our DFT code, with the same PAW files. A threshold shift is the vacuum step of a blank, which is the same stack with a layer of HfO₂, less this stack's. The learned potential is poor for open 4f shells, so it melted Y in place of Dy, and only the DFT relaxation tells the two apart. There Dy is trivalent, with its 4f electrons held in the core, so their levels are left out of the gap.", "check_against_measurements": "This method missed its check: for six elements, differences between mean shifts were 0.32 V off, where 0.25 was allowed and predicting no change gives 0.44. That supports a large change's direction, and not its size. The other quantities are unchecked. Measured with Dy alone, in other stacks: about −0.25 V from a 1 nm cap, of which an unknown share reached the interface (Van Elshocht et al., Journal of Vacuum Science and Technology B 27, 209, 2009). No measured shift was compared for Na.", "limits": "There is no silicon channel, gate metal or fixed charge, and the layer was put at the interface by hand. The potentials have no explicit long-range electrostatics. PET-MAD's energies favour large dipoles more than r²SCAN's do, so it probably exaggerates differences between layers. The slab's free faces can set its gap. The melt's height is fixed by an assumed volume for each oxide, which the added thickness mostly repeats.", "note": "This is one small glass. Its step scatters from glass to glass by 0.6 to 1.2 V, depending on the layer, so only the mean of many is a prediction. A state's shares are as our DFT code divides it among the atoms, and another division would give other shares.", "caution": "Some of these results are doubtful; see the notes after them.", "zero_of_the_shifts": "The blank only adds HfO₂ to HfO₂, which should shift nothing, yet its vacuum step lies 0.26 ± 0.05 V from that of the stack with no layer, for an unknown cause. So the zero of these shifts is unsure by about that much, and those from the blank were mostly more negative than the measured ones.", "threshold_shift_of_all_cells_V": {"mean": -1.34, "standard_error": 0.082, "cells": 127, "mean_from_the_stack_with_no_layer": -1.087}, "r2SCAN": {"vacuum_step_hafnia_less_silica_eV": -1.465, "slab_gap_eV": 3.623, "highest_filled_state_shares": {"O": 0.94, "Si": 0.03, "Hf": 0.01, "Na": 0.02, "Dy": 0.0}, "lowest_empty_state_shares": {"O": 0.43, "Si": 0.0, "Hf": 0.57, "Na": 0.0, "Dy": 0.01}, "threshold_shift_V": 0.05, "largest_force_left_eV_per_angstrom": 0.067, "dopants": {"Dy": {"effective_coordination_number": 5.39, "oxygen_bond_angstrom": 2.275, "share_of_its_oxygens_on_Si": 0.08, "share_of_its_oxygens_on_Hf": 0.92}, "Na": {"effective_coordination_number": 4.51, "oxygen_bond_angstrom": 2.363, "share_of_its_oxygens_on_Si": 0.77, "share_of_its_oxygens_on_Hf": 0.31}}, "Si_O_Si_bridges": 44, "oxygens_on_one_Si": 9, "O_O_bonds": 0}, "structure_from_the_learned_potentials": {"cell_angstrom": [10.5, 10.5, 28.0], "elements": "O O O O O Si Si O Si Si Si O Si Si O O O Si O Si Si O O Si Si Si O O O O O Si O O O O O O O O Si O O O Si O O O O O O O O Si O O O Si Si O Si Si Si O Si O Si O O O O O Hf O O O Hf O Hf O O O O O O O Hf O O O Hf Hf O O O O Hf O O O O O O Hf Hf O Hf O Hf O O Hf O O Hf Hf O O Hf O Hf O Hf O Hf O Hf O O Hf O Hf O O Hf O O O O O O O Hf Hf O Na Na O O Na Na O Na Dy O Na O Dy", "tags": "10101100000011110010110100110001001100111010000101011100101101001011011021122222121211221221222121211111111222211122211221121112221212122121121111111111111111", "positions_angstrom": [[10.329, 7.202, 11.092], [6.463, 9.793, 5.136], [8.251, 6.292, 11.974], [7.145, 3.904, 5.517], [6.09, 4.655, 12.208], [9.201, 0.858, 8.861], [5.062, 9.721, 5.974], [4.737, 3.018, 6.06], [2.286, 0.317, 6.054], [1.471, 7.931, 7.322], [6.609, 5.971, 8.409], [3.157, 4.156, 7.79], [2.324, 5.532, 11.303], [9.773, 5.579, 11.57], [1.234, 8.033, 8.935], [2.446, 7.133, 11.094], [5.326, 6.929, 8.034], [5.747, 4.28, 6.252], [2.334, 4.896, 15.204], [3.699, 2.698, 7.25], [1.154, 7.976, 10.557], [0.852, 4.945, 11.192], [3.79, 0.089, 5.418], [5.831, 3.018, 12.341], [8.681, 3.822, 6.085], [6.807, 9.943, 8.403], [9.543, 10.221, 9.902], [3.855, 8.996, 12.368], [4.597, 8.189, 5.864], [6.177, 4.528, 7.802], [0.676, 4.201, 8.429], [3.871, 1.908, 10.016], [8.748, 3.639, 7.704], [8.982, 10.395, 5.197], [9.887, 4.784, 13.086], [6.572, 6.114, 10.022], [1.889, 9.407, 6.765], [8.011, 6.479, 7.688], [9.705, 2.265, 9.606], [7.561, 0.905, 8.651], [2.168, 4.013, 9.052], [4.516, 2.015, 8.468], [4.72, 2.675, 11.145], [9.978, 0.842, 7.413], [9.97, 1.032, 5.797], [5.452, 10.163, 7.513], [8.366, 7.775, 5.374], [2.341, 2.548, 9.802], [2.732, 6.909, 7.07], [1.488, 9.434, 11.18], [0.962, 0.732, 5.189], [1.302, 6.791, 13.986], [3.558, 0.414, 10.633], [4.781, 8.082, 13.368], [9.45, 2.54, 5.438], [2.49, 1.681, 6.927], [5.805, 7.287, 12.345], [7.912, 9.303, 5.715], [2.793, 10.146, 11.898], [6.587, 9.178, 9.758], [9.066, 6.73, 6.429], [6.705, 6.029, 11.676], [4.341, 6.862, 6.725], [4.889, 5.607, 5.82], [2.716, 5.967, 14.043], [9.337, 5.275, 5.747], [9.688, 3.783, 9.023], [2.116, 0.59, 12.996], [0.046, 7.358, 6.759], [3.058, 4.989, 9.996], [9.162, 4.795, 10.17], [7.828, 9.237, 7.349], [9.687, 9.465, 21.324], [10.145, 5.987, 19.274], [10.261, 2.429, 19.189], [0.3, 0.715, 21.045], [7.019, 7.715, 22.415], [5.867, 2.465, 22.854], [4.428, 2.463, 21.335], [3.059, 9.456, 22.797], [7.462, 9.05, 18.177], [0.615, 5.965, 22.86], [10.447, 2.661, 15.081], [5.868, 5.968, 22.854], [5.286, 2.801, 13.886], [2.402, 2.334, 18.571], [7.02, 4.216, 22.42], [3.058, 5.96, 22.808], [10.152, 9.55, 19.281], [0.301, 4.213, 21.048], [9.684, 2.465, 21.327], [1.306, 7.816, 19.042], [3.022, 0.713, 20.849], [5.548, 4.213, 21.039], [3.059, 2.456, 22.813], [8.174, 3.982, 17.922], [9.686, 5.965, 21.323], [9.724, 6.244, 15.62], [0.616, 2.462, 22.864], [4.751, 7.99, 17.15], [0.266, 0.79, 17.139], [2.191, 9.198, 15.616], [10.464, 7.845, 17.426], [1.271, 0.838, 18.975], [9.157, 5.798, 17.587], [2.192, 9.518, 18.592], [6.463, 0.524, 18.844], [5.549, 7.711, 21.029], [4.43, 5.961, 21.334], [3.025, 7.701, 20.849], [8.306, 2.469, 22.792], [5.93, 7.725, 18.681], [5.27, 9.121, 14.502], [5.148, 9.528, 19.332], [1.768, 7.71, 22.434], [1.766, 4.21, 22.44], [8.275, 4.215, 20.835], [0.031, 4.27, 17.035], [0.509, 8.01, 15.481], [8.275, 0.719, 20.835], [7.016, 0.716, 22.418], [8.264, 0.953, 17.947], [9.235, 9.716, 17.51], [8.306, 9.466, 22.785], [0.293, 4.673, 14.881], [7.266, 6.291, 18.018], [5.58, 2.3, 15.785], [3.023, 4.203, 20.856], [0.616, 9.463, 22.861], [4.432, 9.461, 21.326], [5.33, 3.901, 16.953], [1.768, 0.711, 22.436], [2.176, 6.222, 18.39], [0.303, 7.716, 21.04], [6.28, 4.31, 18.649], [5.868, 9.465, 22.848], [8.307, 5.969, 22.787], [5.64, 0.494, 16.992], [8.277, 7.713, 20.833], [5.85, 2.414, 19.218], [5.025, 5.891, 19.222], [5.546, 0.715, 21.033], [9.289, 2.481, 17.035], [4.235, 9.647, 16.127], [3.972, 6.956, 14.263], [0.598, 1.14, 10.986], [3.876, 5.813, 16.945], [3.637, 1.105, 15.647], [7.603, 2.382, 15.792], [7.417, 0.31, 11.122], [8.511, 2.811, 13.678], [7.146, 2.177, 12.129], [8.611, 8.105, 9.905], [1.372, 4.191, 18.931], [9.724, 9.44, 15.451], [4.713, 8.046, 10.14], [3.027, 5.135, 12.689], [1.572, 0.909, 15.134]]}, "structure_after_r2SCAN": {"cell_angstrom": [10.5, 10.5, 28.0], "elements": "O O O O O Si Si O Si Si Si O Si Si O O O Si O Si Si O O Si Si Si O O O O O Si O O O O O O O O Si O O O Si O O O O O O O O Si O O O Si Si O Si Si Si O Si O Si O O O O O Hf O O O Hf O Hf O O O O O O O Hf O O O Hf Hf O O O O Hf O O O O O O Hf Hf O Hf O Hf O O Hf O O Hf Hf O O Hf O Hf O Hf O Hf O Hf O O Hf O Hf O O Hf O O O O O O O Hf Hf O Na Na O O Na Na O Na Dy O Na O Dy", "tags": "10101100000011110010110100110001001100111010000101011100101101001011011021122222121211221221222121211111111222211122211221121112221212122121121111111111111111", "positions_angstrom": [[10.44, 7.327, 11.084], [6.463, 9.793, 5.136], [8.366, 6.466, 11.864], [7.145, 3.904, 5.517], [6.268, 4.766, 12.176], [9.208, 0.873, 8.866], [5.062, 9.721, 5.974], [4.737, 3.018, 6.06], [2.286, 0.317, 6.054], [1.471, 7.931, 7.322], [6.609, 5.971, 8.409], [3.157, 4.156, 7.79], [2.47, 5.68, 11.189], [9.878, 5.713, 11.502], [1.223, 8.12, 8.906], [2.571, 7.276, 10.965], [5.326, 6.929, 8.034], [5.747, 4.28, 6.252], [2.678, 4.907, 14.944], [3.699, 2.698, 7.25], [1.24, 8.098, 10.512], [0.992, 5.09, 11.186], [3.79, 0.089, 5.418], [6.007, 3.128, 12.2], [8.681, 3.822, 6.085], [6.807, 9.943, 8.403], [9.586, 10.242, 9.904], [3.957, 9.075, 12.309], [4.597, 8.189, 5.864], [6.177, 4.528, 7.802], [0.676, 4.201, 8.429], [3.944, 1.992, 10.009], [8.748, 3.639, 7.704], [8.982, 10.395, 5.197], [9.954, 4.942, 12.993], [6.613, 6.164, 10.002], [1.889, 9.407, 6.765], [8.011, 6.479, 7.688], [9.707, 2.287, 9.608], [7.572, 0.9, 8.65], [2.176, 4.059, 9.049], [4.516, 2.015, 8.468], [4.819, 2.798, 11.085], [9.978, 0.842, 7.413], [9.97, 1.032, 5.797], [5.452, 10.163, 7.513], [8.366, 7.775, 5.374], [2.401, 2.633, 9.864], [2.732, 6.909, 7.07], [1.594, 9.546, 11.144], [0.962, 0.732, 5.189], [1.63, 6.821, 13.754], [3.728, 0.458, 10.534], [4.963, 8.27, 13.331], [9.45, 2.54, 5.438], [2.49, 1.681, 6.927], [5.959, 7.44, 12.3], [7.912, 9.303, 5.715], [2.95, 10.239, 11.788], [6.622, 9.176, 9.758], [9.066, 6.73, 6.429], [6.818, 6.163, 11.642], [4.341, 6.862, 6.725], [4.889, 5.607, 5.82], [3.069, 6.027, 13.853], [9.337, 5.275, 5.747], [9.695, 3.796, 9.015], [2.316, 0.811, 12.782], [0.046, 7.358, 6.759], [3.104, 5.115, 9.856], [9.263, 4.868, 10.148], [7.828, 9.237, 7.349], [10.412, 9.764, 20.965], [10.801, 6.301, 18.918], [10.899, 2.712, 18.858], [1.025, 1.014, 20.686], [7.743, 8.013, 22.056], [6.592, 2.764, 22.495], [5.153, 2.762, 20.976], [3.784, 9.755, 22.438], [8.03, 9.333, 17.918], [1.34, 6.264, 22.501], [10.75, 2.879, 14.815], [6.593, 6.267, 22.495], [5.488, 2.884, 13.736], [2.985, 2.635, 18.168], [7.744, 4.514, 22.061], [3.783, 6.258, 22.449], [10.893, 9.836, 18.918], [1.025, 4.512, 20.689], [10.409, 2.764, 20.968], [1.958, 8.13, 18.614], [3.747, 1.012, 20.49], [6.272, 4.512, 20.68], [3.784, 2.754, 22.454], [8.664, 4.26, 17.61], [10.411, 6.264, 20.964], [10.088, 6.52, 15.37], [1.34, 2.761, 22.505], [5.263, 8.219, 16.877], [0.749, 1.066, 16.829], [2.5, 9.434, 15.241], [11.041, 8.147, 17.065], [1.855, 1.162, 18.578], [9.673, 6.068, 17.321], [2.908, 9.817, 17.946], [6.977, 0.801, 18.492], [6.274, 8.01, 20.67], [5.155, 6.26, 20.975], [3.75, 8.0, 20.49], [9.031, 2.768, 22.433], [6.482, 8.005, 18.343], [5.411, 9.354, 14.411], [5.669, 9.814, 18.975], [2.492, 8.009, 22.075], [2.49, 4.509, 22.081], [9.0, 4.514, 20.476], [0.492, 4.53, 16.733], [0.858, 8.275, 15.094], [9.0, 1.018, 20.476], [7.741, 1.014, 22.059], [8.79, 1.209, 17.649], [9.785, 9.981, 17.213], [9.031, 9.764, 22.426], [0.61, 4.904, 14.636], [7.795, 6.559, 17.723], [5.905, 2.515, 15.61], [3.748, 4.502, 20.497], [1.341, 9.762, 22.502], [5.157, 9.76, 20.967], [5.769, 4.225, 16.649], [2.492, 1.01, 22.077], [2.756, 6.533, 17.949], [1.028, 8.014, 20.681], [6.767, 4.607, 18.298], [6.592, 9.764, 22.489], [9.032, 6.268, 22.428], [6.046, 0.733, 16.736], [9.002, 8.012, 20.474], [6.327, 2.701, 18.866], [5.565, 6.188, 18.894], [6.27, 1.014, 20.674], [9.688, 2.744, 16.693], [4.416, 9.912, 16.146], [4.244, 7.061, 14.218], [0.66, 1.182, 10.946], [4.459, 6.128, 16.503], [3.931, 1.348, 15.558], [7.937, 2.623, 15.564], [7.475, 0.269, 11.172], [8.754, 2.98, 13.42], [7.312, 2.291, 11.925], [8.67, 8.13, 9.837], [1.961, 4.489, 18.532], [10.08, 9.716, 15.162], [4.765, 8.052, 10.11], [3.384, 5.298, 12.452], [1.926, 1.202, 14.868]]}, "notes_on_the_results": {"known_limit": "Where our DFT code holds a lanthanide's 4f shell in the core, it uses pslibrary's PAW files with an added f projector. That projector was set by agreement with VASP, so a repeat in VASP isn't wholly independent. "}, "run_times": ["melt and quench of 2 cells with the learned potential PET-MAD, 64 runs (158 atoms): 2,603 to 5,170 s each on 4 vCPUs (AMD EPYC, Intel Xeon).", "r²SCAN relaxation in our DFT code, 127 runs (158 atoms): 119 to 779 s each on 16 vCPUs (AMD EPYC, Intel Xeon).", "HSE06 single point in our DFT code, 4 runs (158 atoms): 431 to 1,361 s each on 16 vCPUs (AMD EPYC, Intel Xeon)."]}